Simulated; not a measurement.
{"series": "Permittivity and gap: perovskite CaTiO₃ with 1 Bi for Ca and 1 M for Ca in 8 formula units, in the lowest arrangement found, stress-free", "what_changes": "M", "about": "These values are gathered from the members' own records, and the series may have further members that aren't given here. A pair of members is compared in the methods that have both. The methods disagree on it if two put it in opposite orders, each by more than any stated margin, and it's otherwise too close to tell if one is within that margin. Signs are counted likewise. A percentage is null where the mean size is within the margin. Agreement between methods doesn't show that they're right.", "quantities": [{"quantity": "1000 over the mean static permittivity", "methods_and_checks": ["DFT in VASP at 0 K, in small ordered cells, from structures that the learned potential PET-MAD proposed. Each functional has its own relaxations. A ferroelectric cell's permittivity is that of one frozen domain. So a dopant or strain that makes it more polar can lower it here, and yet raise it at room temperature, by bringing the Curie point nearer. No such permittivity has a check against measurements. Of the checks against measurements that bear on such cells, r²SCAN+rVV10 passed 2 and missed 3, as the members' records say. It missed the check of changes with doping and alloying. A doped cell is one arrangement in one shape of cell, either of which can decide the sign of a change. Undoped CaTiO₃'s permittivity in r²SCAN+rVV10 is about 290 to 590 along its axes, against a measured 170 at room temperature (quoted by Železný and others)."], "members": [{"member": "K", "note": "By formal charges, its ions' shifts give a polarisation in µC/cm² of 36.5 in r²SCAN+rVV10, 37.7 in PBEsol and 34.5 in the LDA. Its own record lists a doubt.", "r²SCAN+rVV10": 4.8, "PBEsol": 8.5, "LDA": 9.7}, {"member": "Li", "note": "By formal charges, its ions' shifts give a polarisation in µC/cm² of 23.1 in r²SCAN+rVV10, 23.8 in PBEsol and 20.3 in the LDA. Its own record lists a doubt.", "r²SCAN+rVV10": 8.0, "PBEsol": 7.6, "LDA": 9.7}, {"member": "Na", "note": "By formal charges, its ions' shifts give a polarisation in µC/cm² of 12.2 in r²SCAN+rVV10, 13.5 in PBEsol and 8.9 in the LDA. Its own record lists a doubt.", "r²SCAN+rVV10": 4.0, "PBEsol": 3.6, "LDA": 6.1}], "agreement": {"margin": 0.3, "all methods": {"on_each_member's_sign": {"agree": 3, "disagree": 0}, "on_each_pair's_order": {"agree": 2, "disagree": 1}}, "PBEsol against r²SCAN+rVV10": {"on_each_member's_sign": {"agree": 3, "disagree": 0}, "on_each_pair's_order": {"agree": 2, "disagree": 1}, "mean_difference": 0.967, "mean_absolute_difference_as_percent_of_the_mean_size": 26.8, "mean_absolute_difference_in_changes_between_members_as_percent_of_their_mean_size": 102.5}, "LDA against r²SCAN+rVV10": {"on_each_member's_sign": {"agree": 3, "disagree": 0}, "on_each_pair's_order": {"agree": 2, "disagree": 0, "too_close_to_tell": 1}, "mean_difference": 2.9, "mean_absolute_difference_as_percent_of_the_mean_size": 51.8, "mean_absolute_difference_in_changes_between_members_as_percent_of_their_mean_size": 80.0}}}, {"quantity": "the permittivity between fields of ±1 MV/cm along the most polarisable axis", "methods_and_checks": ["DFT in VASP at 0 K, in small ordered cells, from structures that the learned potential PET-MAD proposed. Each functional has its own relaxations. Of the checks against measurements that bear on such cells, r²SCAN+rVV10 passed none and missed 1, as the members' records say. A doped cell is one arrangement in one shape of cell, either of which can decide the sign of a change."], "members": [{"member": "K", "note": "The field switches it in PBEsol and the LDA. Its own record lists a doubt.", "r²SCAN+rVV10": 209.0, "PBEsol": 268.0, "LDA": 290.0}, {"member": "Li", "note": "Its own record lists a doubt.", "r²SCAN+rVV10": 147.0, "PBEsol": 151.0, "LDA": 113.0}, {"member": "Na", "note": "Its own record lists a doubt.", "r²SCAN+rVV10": 192.0, "PBEsol": 197.0, "LDA": 142.0}], "agreement": {"margin": 6.3, "all methods": {"on_each_member's_sign": {"agree": 3, "disagree": 0}, "on_each_pair's_order": {"agree": 3, "disagree": 0}}, "PBEsol against r²SCAN+rVV10": {"on_each_member's_sign": {"agree": 3, "disagree": 0}, "on_each_pair's_order": {"agree": 3, "disagree": 0}, "mean_difference": 22.7, "mean_absolute_difference_as_percent_of_the_mean_size": 12.4, "mean_absolute_difference_in_changes_between_members_as_percent_of_their_mean_size": 88.7}, "LDA against r²SCAN+rVV10": {"on_each_member's_sign": {"agree": 3, "disagree": 0}, "on_each_pair's_order": {"agree": 3, "disagree": 0}, "mean_difference": -1.0, "mean_absolute_difference_as_percent_of_the_mean_size": 30.1, "mean_absolute_difference_in_changes_between_members_as_percent_of_their_mean_size": 211.3}}}, {"quantity": "the gap, in eV", "methods_and_checks": ["DFT in VASP at 0 K, in small ordered cells, from structures that the learned potential PET-MAD proposed. Each functional has its own relaxations, but for the hybrids and any G₀W₀, which are on the r²SCAN+rVV10 structures. Of the checks against measurements that bear on such cells, HSE06 passed 1 and missed none, as the members' records say. A doped cell is one arrangement in one shape of cell, either of which can decide the sign of a change."], "members": [{"member": "K", "note": "Its own record lists a doubt.", "r²SCAN+rVV10": 2.56, "PBEsol": 2.25, "LDA": 2.27, "HSE06": 3.72, "dielectric-dependent hybrid": 3.71}, {"member": "Li", "note": "Its own record lists a doubt.", "r²SCAN+rVV10": 2.5, "PBEsol": 2.17, "LDA": 2.07, "HSE06": 3.5, "dielectric-dependent hybrid": 3.48}, {"member": "Na", "note": "Its own record lists a doubt.", "r²SCAN+rVV10": 2.43, "PBEsol": 2.1, "LDA": 2.01, "HSE06": 3.41, "dielectric-dependent hybrid": 3.36}], "agreement": {"margin": 0.02, "all methods": {"on_each_member's_sign": {"agree": 3, "disagree": 0}, "on_each_pair's_order": {"agree": 3, "disagree": 0}}, "PBEsol against r²SCAN+rVV10": {"on_each_member's_sign": {"agree": 3, "disagree": 0}, "on_each_pair's_order": {"agree": 3, "disagree": 0}, "mean_difference": -0.323, "mean_absolute_difference_as_percent_of_the_mean_size": 13.0, "mean_absolute_difference_in_changes_between_members_as_percent_of_their_mean_size": 15.4}, "LDA against r²SCAN+rVV10": {"on_each_member's_sign": {"agree": 3, "disagree": 0}, "on_each_pair's_order": {"agree": 3, "disagree": 0}, "mean_difference": -0.38, "mean_absolute_difference_as_percent_of_the_mean_size": 15.2, "mean_absolute_difference_in_changes_between_members_as_percent_of_their_mean_size": 107.7}, "HSE06 against r²SCAN+rVV10": {"on_each_member's_sign": {"agree": 3, "disagree": 0}, "on_each_pair's_order": {"agree": 3, "disagree": 0}, "mean_difference": 1.05, "mean_absolute_difference_as_percent_of_the_mean_size": 41.9, "mean_absolute_difference_in_changes_between_members_as_percent_of_their_mean_size": 138.5}, "dielectric-dependent hybrid against r²SCAN+rVV10": {"on_each_member's_sign": {"agree": 3, "disagree": 0}, "on_each_pair's_order": {"agree": 3, "disagree": 0}, "mean_difference": 1.02, "mean_absolute_difference_as_percent_of_the_mean_size": 40.9, "mean_absolute_difference_in_changes_between_members_as_percent_of_their_mean_size": 169.2}}}]}